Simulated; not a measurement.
{"property": "binding energies and charge levels of a defect pair", "host": "rhombohedral LaAlO₃", "formula": "LaAlO3", "space_group": "R-3c", "defect": "Ca on a site of La next to F on a site of O", "symbol": "Ca_La–F_O", "method": "The defects' values and the gaps are calculated by DFT, and not measured. The main ones are the hybrid HSE06's, with PBE0's and r²SCAN's beside them where those were obtained. The program is the DFT code, a plane-wave PAW code, at 420 eV, with one mean-value k-point in each supercell. In every functional the cell is held at r²SCAN's lattice, and the host's sites and the distances between them are r²SCAN's. At each charge r²SCAN relaxed many starts in the small cell (sites, bonds made or broken, spins and random moves), and the best of those in the main cell. HSE06 then relaxed the best few at the charges that might be stable, with further starts where a carrier might settle on one atom. PBE0, whose gap is wider, relaxed HSE06's lowest states again. Charged cells have Kumagai and Oba's correction (Phys. Rev. B 89, 195205), by our own code, with the static permittivity. Band edges are the perfect crystal's in the same functional, a hybrid's from a coarse mesh plus r²SCAN's change to a fine one, and they aren't shifted to the measured gap. A hybrid's band edges have the atoms where its own relaxed perfect supercell has them. As a check of the size, r²SCAN's lowest structures were relaxed again in the large cell. There is no spin–orbit coupling, dispersion term or vibrational energy. Each run's spin is collinear and fixed. Open shells with no net spin were tried only on dangling bonds in a covalent crystal, or where some moments had turned over by themselves. Holes on separate anions were mostly tried only with parallel spins, so their net spin is undecided.", "known_error": "Against 60 measured levels of pairs, most of them in Si and none a deep one in an oxide, this method's HSE06 missed by 0.09 eV on average and by at most 0.42, so close levels or spins may be in the wrong order, and 14 of the 60 came out metastable or at or beyond a band's edge. Against 18 measured binding energies HSE06 missed by 0.21 eV on average and by at most 0.74, nearly always binding too strongly. Other functionals' values weren't checked against measurements. Levels in wide-gap oxides and nitrides are probably less sure, since they move with the share of exact exchange. The large cell moved about 95% of r²SCAN's levels and bindings by 0.09 eV or less, though it tends to move a layered host's further. Searching 61 defects again, with three times the random moves, found a lower state in HSE06 for 5 of them, by 0.2 to 0.5 eV, and at 7 of 183 stable charges.", "definitions": "The two parts are nearest neighbours of their kinds of site, and an interstitial lies beside its partner or on an atom beside it. A binding energy is the separate parts' energy less the pair's, so it's positive where they attract. At a fixed charge the parts share it in the cheapest way that their counted states allow, which may leave a hole (h⁺) or an electron (e⁻) to the crystal. At a given Fermi level each has its own stable charge, and electrons come and go at that level. A neutral defect is the lowest of its neutral state and its charged ones with their carriers given to the crystal, at the band's edge or self-trapped. Each charge has the lowest sites, shape and spin that were found for it, so a level may join states on unlike sites. Levels are thermodynamic. Stable charges, structures and unlabelled values are HSE06's. A level at or just beyond an edge is of a localised state, and may lie inside the real gap, above all where HSE06's is too narrow. Another functional's values are for the same charges, from its own valence band, and may lie outside its own gap. They're left out where no such state was obtained in it, or its lowest isn't counted. A state isn't counted if a carrier has over 30% of its weight spread on the far half of the atoms, so shallow, hydrogen-like levels are missing, and such a donor or acceptor shows as charged across the gap. Nor is one in which the host breaks down at an extreme charge, by joining its anions with more holes than the parts bring or by further atoms leaving their sites, though most that have a milder charge's shape do count, as do most pairs with v_O at +2. Such states weren't searched in full. A state's energy is its cell's less the perfect cell's, with its electrons exchanged at the valence band's top and no reservoir for its atoms. Its nearest atoms are in Å from its middle. An atom's moment is the spin in its share of the cell, which can be a neighbour's dangling bond's. A small v is a vacancy.", "notes_with_values_in_HSE06_unless_they_name_another_method": [], "band_gap_eV": {"HSE06": 5.46, "PBE0": 6.2, "r2SCAN": 4.4}, "binding_energies": {"at_fixed_charge": [{"reaction": "Ca_La(0) + F_O(+1) → Ca_La–F_O(+1)", "binding_eV": {"HSE06": 0.16, "PBE0": 0.16}}, {"reaction": "Ca_La(-1) + F_O(+1) → Ca_La–F_O(0)", "binding_eV": {"HSE06": 0.28, "PBE0": 0.28, "r2SCAN": 0.26, "r2SCAN_in_the_large_cell": 0.21}}], "by_fermi_level_in_HSE06": [{"fermi_level": "the valence band's top", "reaction": "Ca_La(+1) + F_O(+1) + e⁻ → Ca_La–F_O(+1)", "binding_eV": {"HSE06": 0.03}}, {"fermi_level": "mid-gap", "reaction": "Ca_La(-1) + F_O(+1) → Ca_La–F_O(0)", "binding_eV": {"HSE06": 0.28}}, {"fermi_level": "the conduction band's bottom", "reaction": "Ca_La(-1) + F_O(+1) → Ca_La–F_O(0)", "binding_eV": {"HSE06": 0.28}}], "between_neutral_defects_in_HSE06": {"binding_eV": {"HSE06": 5.48}, "with_their_carriers_in_the_crystal": ["F_O(+1)"]}, "further_apart_in_r2SCAN": {"charge": 0, "about": "Some pairings beyond nearest neighbours, on the nearest pair's kinds of site, each relaxed once at its spin, with no search. A negative energy means that it's bound more strongly.", "pairings": [{"sites_apart_Å": 4.56, "energy_above_the_nearest_pair_eV": {"r2SCAN": 0.12}}, {"sites_apart_Å": 4.64, "energy_above_the_nearest_pair_eV": {"r2SCAN": 0.11}}, {"sites_apart_Å": 4.65, "energy_above_the_nearest_pair_eV": {"r2SCAN": 0.12}}, {"sites_apart_Å": 4.74, "energy_above_the_nearest_pair_eV": {"r2SCAN": 0.1}}]}}, "stable_charges_in_HSE06": [1, 0], "charge_transition_levels": [{"transition": "(+1/0)", "above_valence_band_eV": {"HSE06": 0.14, "PBE0": 0.51}, "below_conduction_band_in_HSE06_eV": 5.32}], "parts_alone": {"Ca_La": {"stable_charges_in_HSE06": [1, 0, -1], "charge_transition_levels": [{"transition": "(+1/0)", "above_valence_band_eV": {"HSE06": 0.13, "PBE0": 0.49}, "below_conduction_band_in_HSE06_eV": 5.33}, {"transition": "(0/-1)", "above_valence_band_eV": {"HSE06": 0.27, "PBE0": 0.63}, "below_conduction_band_in_HSE06_eV": 5.2}]}, "F_O": {"stable_charges_in_HSE06": [1], "charge_transition_levels": []}}, "states": [{"method": "HSE06", "charge": 2, "stable_for_fermi_levels_eV": null, "net_spin_μB": 2, "structure": "One Ca lies on a 12-fold site of La, with 11 O at 2.42 to 2.96 Å and 1 F at 2.49 Å. One F lies 0.32 Å from a 6-fold site of O, with 2 Al at 2.00 Å, 1 Ca at 2.49 Å and 1 La at 2.74 Å. Those two atoms are 2.49 Å apart. Its largest moments, in μB, are 0.58 on O, 0.47 on O and 0.36 on O.", "energy_eV": {"HSE06": 4197.101}, "of_which_Kumagai_Oba_correction_eV": -0.026}, {"method": "HSE06", "charge": 1, "stable_for_fermi_levels_eV": [0.0, 0.14], "net_spin_μB": 1, "structure": "One Ca lies on a 12-fold site of La, with 11 O at 2.44 to 2.97 Å and 1 F at 2.45 Å. One F lies 0.35 Å from a 6-fold site of O, with 2 Al at 2.02 to 2.04 Å, 1 Ca at 2.45 Å and 1 La at 2.75 Å. Those two atoms are 2.45 Å apart. Its largest moments, in μB, are 0.41 on O and 0.41 on O.", "energy_eV": {"HSE06": 4197.075}, "of_which_Kumagai_Oba_correction_eV": -0.066, "nearest_atoms": ["Ca 0.00 0.65 -1.04", "F 0.00 -0.65 1.04", "Al 0.00 0.81 2.44", "Al 0.00 -2.47 0.14", "O -1.35 0.07 -2.99", "O 1.34 0.07 -3.00", "O -1.23 2.87 -0.95", "O 1.23 2.88 -0.95", "O -1.33 -1.75 -0.97", "O 1.32 -1.75 -0.97", "O -1.35 1.61 1.42", "O 1.34 1.62 1.43", "O 1.32 -0.22 3.33", "O -1.32 -0.22 3.33", "O 1.32 -2.96 1.39", "O -1.32 -2.96 1.40", "O 2.69 0.59 -0.71", "O -2.70 0.59 -0.70", "La 2.74 -0.84 1.29", "La -2.74 -0.84 1.29", "O 0.00 2.41 -3.29", "La 0.00 -2.40 3.51", "Al 0.00 0.71 -4.16", "Al 2.66 -0.83 -1.97", "Al -2.67 -0.83 -1.97", "Al 0.00 3.84 -2.03"], "next_state_found": {"method": "HSE06", "higher_by_eV": {"HSE06": 0.06}, "net_spin_μB": 1, "structure": "One Ca lies on a 12-fold site of La, with 11 O at 2.42 to 3.01 Å and 1 F at 2.50 Å. One F lies 0.38 Å from a 6-fold site of O, with 2 Al at 2.02 to 2.03 Å, 1 Ca at 2.50 Å and 1 La at 2.71 Å. Those two atoms are 2.50 Å apart. Its largest moments, in μB, are 0.58 on O and 0.15 on O."}}, {"method": "HSE06", "charge": 0, "stable_for_fermi_levels_eV": [0.14, 5.46], "net_spin_μB": 0, "structure": "One Ca lies on a 12-fold site of La, with 11 O at 2.49 to 2.91 Å and 1 F at 2.50 Å. One F lies 0.38 Å from a 6-fold site of O, with 2 Al at 2.03 Å, 1 Ca at 2.50 Å and 1 La at 2.75 Å. Those two atoms are 2.50 Å apart.", "energy_eV": {"HSE06": 4197.218}, "of_which_Kumagai_Oba_correction_eV": 0, "nearest_atoms": ["Ca 0.00 0.72 -1.02", "F 0.00 -0.72 1.02", "Al 0.00 0.72 2.45", "Al 0.00 -2.56 0.14", "O 1.34 -0.02 -2.98", "O -1.34 2.82 -0.98", "O 1.35 2.83 -0.98", "O -1.35 -0.01 -2.98", "O -1.34 -1.86 -0.97", "O 1.34 -1.86 -0.97", "O -1.34 1.53 1.42", "O 1.34 1.54 1.42", "O -1.32 -0.32 3.32", "O 1.32 -0.31 3.32", "O -1.33 -3.04 1.40", "O 1.32 -3.04 1.40", "O 2.71 0.50 -0.70", "O -2.71 0.50 -0.70", "O 0.00 2.31 -3.26", "La -2.74 -0.91 1.28", "La 2.74 -0.91 1.28", "La 0.00 -2.49 3.51", "Al 0.00 0.63 -4.15", "Al 0.00 3.71 -1.97", "Al 2.66 2.16 0.20", "Al -2.66 2.17 0.20"], "next_state_found": {"method": "HSE06", "higher_by_eV": {"HSE06": 0.12}, "net_spin_μB": 0, "structure": "One Ca lies on a 12-fold site of La, with 11 O at 2.46 to 2.87 Å and 1 F at 2.93 Å. One F lies on a 6-fold site of O, with 2 Al at 2.01 Å and 2 La at 2.58 to 2.73 Å. Those two atoms are 2.93 Å apart."}}], "search": {"charges_tried": [-2, -1, 0, 1, 2], "r2SCAN_relaxations_in_the_small_cell": 192, "r2SCAN_relaxations_in_the_main_cell": 10, "HSE06_relaxations": 10}, "host_crystal": {"lattice": "relaxed in r²SCAN", "primitive_cell_Å": ["-2.6840 1.5496 4.3700", "-2.6840 -1.5496 -4.3700", "0.0000 -3.0992 4.3700"], "atoms_Å": ["La -2.6840 -1.5496 -1.0925", "La -2.6840 -1.5496 5.4625", "Al 0.0000 0.0000 0.0000", "Al -2.6840 -1.5496 2.1850", "O -2.8458 0.0000 3.2775", "O -2.5221 -3.0992 1.0925", "O -3.9450 -2.4646 3.2775", "O -1.4229 -0.6346 1.0925", "O -1.2610 -2.1842 3.2775", "O -4.1069 -0.9150 1.0925"], "static_permittivity_in_r2SCAN_xx_yy_zz": [25.7, 25.7, 28.8], "supercells": {"small": {"atoms": 80, "nearest_image_Å": 10.7}, "main": {"atoms": 160, "nearest_image_Å": 13.1, "matrix": [[-1, 1, -1], [-1, 1, 3], [3, 1, -1]], "k_point": [0.23, -0.23, -0.25]}, "large": {"atoms": 330, "nearest_image_Å": 16.1}}}, "run_times": ["search of many r²SCAN relaxations, four at a time, in the small cell, 8 runs (80 atoms): 396 to 966 s each on 16 vCPUs (AMD EPYC).", "r²SCAN relaxation, in the main cell, 15 runs: 46 to 315 s each on 8 vCPUs (AMD EPYC, Intel Xeon).", "HSE06 band edges, in the primitive cell (10 atoms): 12 s on 32 vCPUs (AMD EPYC).", "r²SCAN band edges, in the primitive cell, 2 runs (10 atoms): 6 to 11 s each on 32 vCPUs (AMD EPYC).", "HSE06 relaxation, in the main cell, 11 runs: 6 to 38 s each on one H100.", "r²SCAN relaxation, in the large cell, 2 runs: 5 to 8 s each on one H100.", "PBE0 relaxation, in the main cell, 4 runs: 6 to 21 s each on one H100.", "PBE0 band edges, in the primitive cell (10 atoms): 12 s on 32 vCPUs (AMD EPYC).", "HSE06 band edges, in the primitive cell (10 atoms): 35 s on 16 vCPUs (Intel Xeon).", "PBE0 band edges, in the primitive cell (10 atoms): 26 s on 16 vCPUs (Intel Xeon)."]}